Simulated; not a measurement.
{"formula": "HfTi3Zn8", "space_group": "P3m1", "property": "relaxed structure and formation energy", "method": {"name": "r²SCAN", "program": "dft", "known_error": "On alloys and other crystals with few anions or none in our tests, it missed measured formation enthalpies by 0.05 eV per atom and volumes by 1.5% on average. Its competing phases and elements may have used any of our builds. Put on one zero, their energies agreed within 0.13 meV per atom in nine of ten, but about one magnetic run in fifty ended in another state."}, "notes": ["A learned potential took the relaxation's first steps, and DFT finished it. No distortion of lower symmetry was looked for, except any that an order of spins or orbitals brings, so the crystal may be unstable against one.", "The values with spin–orbit coupling rest on a further run, with no atom moved and the spins started along c. All the others leave it out.", "The hull is built from a list of measured and predicted phases of these elements, in the same method. Most of those were relaxed by a learned potential and then loosely by DFT, which in a few left the potential's cell as it was.", "In our tests the cohesive energies of 22 transition metals missed by 0.4 eV per atom on average, and a compound carries its elements' errors in proportion.", "The states at the Fermi level are averaged over about 0.1 eV.", "A label such as Ti1 counts that element's sites, in the structure's order.", "The formation energy is relative to hcp Hf, ω-Ti (lower in r²SCAN than its usual form) and hcp Zn.", "Our list of phases has no other structure of this formula, so none was compared.", "r²SCAN can give a metal moments that are too large, or that the real one lacks, and can choose the wrong order."], "values": {"formation_energy_eV_per_atom": -0.294, "energy_above_hull_meV_per_atom": 0, "cohesive_energy_eV_per_atom": 2.98, "band_gap_eV": 0.0, "states_at_fermi_level_per_eV_per_atom": 0.47, "unenhanced_sommerfeld_coefficient_mJ_per_K2_per_mol_of_atoms": 1.12, "density_g_per_cm3": 7.74, "volume_Å3_per_atom": 15.11, "magnetic_order": "ferromagnetic", "kind_of_order_is_decided_in_this_method": true, "net_moment_μB_per_formula_unit": 5.21, "formation_energy_with_spin_orbit_eV_per_atom": -0.294, "band_gap_with_spin_orbit_eV": 0.0, "states_at_fermi_level_with_spin_orbit_per_eV_per_atom": 0.47, "dimensions_of_bonding": 3, "is_polar": true, "nearest_neighbours_Å": {"Zn–Zn": 2.46, "Ti–Zn": 2.91, "Hf–Zn": 2.96}, "neighbours": {"Hf": "12 Zn (9 at 2.96 and 3 at 2.97 Å) and 4 Ti (1 at 3.04 and 3 at 3.12 Å)", "Ti1": "12 Zn (3 at 2.91, 6 at 2.95 and 3 at 2.97 Å), 1 Hf at 3.04 Å and 3 Ti at 3.10 Å", "Ti2": "12 Zn (3 at 2.93, 6 at 2.94 and 3 at 2.97 Å) and 4 Ti (1 at 2.98 and 3 at 3.10 Å)", "Ti3": "12 Zn (6 at 2.94, 3 at 2.98 and 3 at 2.99 Å), 1 Ti at 2.98 Å and 3 Hf at 3.12 Å", "Zn1": "6 Zn (3 at 2.52 and 3 at 2.53 Å) and 6 Ti at 2.97 Å [icosahedron]", "Zn2": "6 Zn at 2.55 Å, 3 Hf at 2.97 Å and 3 Ti at 2.98 Å [icosahedron]", "Zn3": "6 Zn at 2.46 to 2.60 Å, 4 Ti (1 at 2.93, 2 at 2.95 and 1 at 2.99 Å) and 2 Hf at 2.96 Å [icosahedron]", "Zn4": "6 Zn at 2.46 to 2.60 Å, 5 Ti (1 at 2.91 and 4 at 2.94 Å) and 1 Hf at 2.96 Å [icosahedron]"}, "lowest_mixture_of_other_formulas": [{"formula": "TiZn2", "space_group": "P6_3/mmc", "share_of_atoms": 0.75, "formation_energy_eV_per_atom": -0.29, "structure_is_from": "the Materials Project"}, {"formula": "HfZn2", "space_group": "Fd-3m", "share_of_atoms": 0.25, "formation_energy_eV_per_atom": -0.288, "structure_is_from": "the Materials Project"}], "energy_above_that_mixture_meV_per_atom": -4}, "structure": {"cell": {"a": 5.062, "c": 8.173}, "sites": [["Hf", "1a", 0, 0, 0], ["Ti", "1a", 0, 0, 0.3721], ["Ti", "1b", "1/3", "2/3", 0.5003], ["Ti", "1b", "1/3", "2/3", 0.8652], ["Zn", "1c", "2/3", "1/3", 0.436], ["Zn", "1c", "2/3", "1/3", 0.9348], ["Zn", "3d", 0.4953, 0.5047, 0.1874], ["Zn", "3d", 0.8378, 0.1622, 0.6829]], "relaxed_in": "r²SCAN", "before_relaxation": {"source": "a calculated one from the Alexandria database", "space_group": "P3m1", "cell": {"a": 5.116, "c": 8.216}, "sites": [["Hf", "1a", 0, 0, 0], ["Ti", "1a", 0, 0, 0.3699], ["Ti", "1b", "1/3", "2/3", 0.5001], ["Ti", "1b", "1/3", "2/3", 0.8622], ["Zn", "1c", "2/3", "1/3", 0.4344], ["Zn", "1c", "2/3", "1/3", 0.9332], ["Zn", "3d", 0.4948, 0.5052, 0.186], ["Zn", "3d", 0.8383, 0.1617, 0.6815]]}}, "notes_on_the_results": {"notes": ["The relaxed crystal is itself among the listed phases, one from Alexandria."]}, "run_times": {"relaxation_and_ground_state": ["The learned potential PET-MAD, first guess at the structure, which DFT may not use (12 atoms): 15 s on 4 vCPUs (AMD EPYC).", "r²SCAN single point, 7 runs (12 atoms): from 16 s (75 k-points, spin-polarised) to 41 s (288 k-points, spin-polarised, light settings) on 4 vCPUs (AMD EPYC), summing to 3.6 min.", "r²SCAN single point, 16 runs (spin-polarised): from 14 s to 3.1 min (both of those: 24 atoms, 144 k-points, light settings) on 16 vCPUs (AMD EPYC), summing to 14 min.", "r²SCAN relaxation, 3 runs (spin-polarised): from 25 s (12 atoms, 288 k-points, 5 steps) to 47 s (24 atoms, 144 k-points, 4 steps) on 16 vCPUs (AMD EPYC), summing to 1.8 min.", "r²SCAN single point with band energies (12 atoms, 600 k-points, bands at 173 k-points, spin-polarised): 45 s on 16 vCPUs (AMD EPYC).", "r²SCAN single point with density of states (12 atoms, 144 k-points, 1,152-point k-mesh for the density of states, spin-polarised): 24 s on 16 vCPUs (AMD EPYC).", "r²SCAN+SOC single point with density of states (12 atoms, 144 k-points, 1,152-point k-mesh for the density of states): 80 s on 16 vCPUs (AMD EPYC).", "Together these used 5.2 vCPU-hours."]}}